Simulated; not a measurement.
{"formula": "GaAlAsP", "space_group": "R3m", "property": "Bader charges", "method": {"name": "r²SCAN, with Bader's analysis of the density", "program": "our DFT code", "known_error": "In our tests on over 100 crystals, our DFT code's and VASP's mean charges of an element differed by 0.01 e in the median, and by about 0.3 e at most, in perchlorates, where our DFT code's match a calculation with all the electrons."}, "notes": ["A Bader charge is not an oxidation state: in a salt it's usually smaller, and in an alloy it also counts how the atoms share the space.", "Our own script averages the atoms' charges, and gives any maximum of the density on a bond between two like atoms of a non-metal or metalloid to those atoms.", "The remaining notes are on the crystal's structure and ground state.", "The gap in r²SCAN is typically 20 to 30% too narrow, by our tests."], "structure": {"cell": {"a": 3.937, "c": 19.294}, "sites": [["Ga", "3a", 0, 0, 0], ["Al", "3a", 0, 0, 0.4957], ["As", "3a", 0, 0, 0.8729], ["P", "3a", 0, 0, 0.3728]], "relaxed_in": "r²SCAN", "starting_structure": "a calculated one from the Alexandria database"}, "values": {"mean_charges_e": {"Ga": 0.88, "Al": 2.13, "As": -1.78, "P": -1.23}, "mean_basin_volumes_Å3": {"Ga": 15.6, "Al": 6.8, "As": 35.0, "P": 29.0}}, "ground_state": {"method": "r²SCAN", "program": "our DFT code", "energy_above_hull_meV_per_atom": 32, "magnetic_order": "none"}, "run_times": {"this_property": ["Our DFT code, r²SCAN single point with Bader charges (4 atoms, 500 k-points): 7 s on 4 vCPUs (AMD EPYC)."]}}